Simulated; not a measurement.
{"formula": "MoTe2", "space_group": "P6_3/mmc", "property": "orbital make-up of the electronic states", "method": {"name": "r²SCAN+rVV10, with Löwdin's projections of the states", "program": "our DFT code", "known_error": "In our tests on 61 crystals, our DFT code and VASP agreed within 0.05 eV on a centre and 1 point on a share nine times in ten, but another choice of orbitals often changes a share by 10 to 60% of itself, and typically moves a centre by 0.1 eV, or by 0.3 for an early metal's d and 0.7 for a metal's p."}, "notes": ["Our DFT code projects the states on free atoms' orbitals, made orthogonal by Löwdin's method, and our own script averages over energy, so counts and shares are approximate.", "A shell's centre is the mean energy of the middle 80% of its filled states, over all its element's atoms, and its marks are the means around their 10% and 90% points. Its count includes its share of the bonds, so a formally empty shell has one too.", "Energies are from the valence-band top, and states are counted down to −17 eV. A shell may have gaps between its marks, so its centre is a mean and needn't be a level. Weight in a distant band can pull a mark far out, and the centre too.", "The shares of the highest filled and the lowest empty state are means over any states that are degenerate with them. Those within 0.3 eV can differ, since a flatter band nearby can outweigh that state.", "The rest of the states lies in shells that aren't named, such as most elements' outer s, or in no orbital, as between the atoms. Most metals' empty p shells aren't projected on, so their neighbours' counts and shares take in part of that weight.", "These states are calculated without spin–orbit coupling, which would split Te 5p.", "The remaining notes are on the crystal's structure and ground state.", "Without spin–orbit coupling, a narrow gap in r²SCAN+rVV10 of a compound of Sb, Te, Hg or Tl can be too wide as well as too narrow."], "structure": {"cell": {"a": 3.542, "c": 14.18}, "sites": [["Mo", "2c", "1/3", "2/3", 0.25], ["Te", "4f", "1/3", "2/3", 0.6234]], "relaxed_in": "r²SCAN+rVV10", "starting_structure": "a measured one from the Crystallography Open Database"}, "values": {"filled_shells": {"Mo 4d": {"electrons_per_atom": 5.4, "centre_eV": -2.31, "lower_mark_eV": -6.1, "upper_mark_eV": -0.6}, "Te 5s": {"electrons_per_atom": 1.8, "centre_eV": -11.34, "lower_mark_eV": -12.4, "upper_mark_eV": -7.0}, "Te 5p": {"electrons_per_atom": 4.1, "centre_eV": -3.09, "lower_mark_eV": -5.2, "upper_mark_eV": -1.0}}, "shares_within_0.3_eV_of_the_valence_band_top_percent": {"Mo 4d": 59, "Te 5p": 37, "Te 5s": 2, "the rest": 2}, "shares_within_0.3_eV_of_the_conduction_band_bottom_percent": {"Mo 4d": 70, "Te 5p": 23, "Te 5s": 2, "the rest": 5}, "shares_of_the_highest_filled_state_percent": {"Mo 4d": 67, "Te 5p": 24, "Te 5s": 6, "the rest": 2}, "shares_of_the_lowest_empty_state_percent": {"Mo 4d": 62, "Te 5p": 29, "Te 5s": 3, "the rest": 6}}, "ground_state": {"method": "r²SCAN+rVV10", "program": "our DFT code", "energy_above_hull_meV_per_atom": 0, "magnetic_order": "none"}, "run_times": {"this_property": ["Our DFT code, r²SCAN+rVV10 single point with density of states (6 atoms, 300 k-points, 1,296-point k-mesh for the density of states): 8 s on 16 vCPUs (Intel Xeon)."]}}